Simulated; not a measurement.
{"formula": "CsNaMnBr4", "space_group": "P2_1/m", "property": "refractive index and optical absorption", "method": {"name": "r²SCAN+U+rVV10 by independent particles, moved to HSE06's gap, without excitons, local fields, phonons or spin–orbit coupling", "program": "dft", "known_error": "We have no test on magnets, and in our tests on 54 other crystals with direct gaps over 1.2 eV, it missed the refractive index measured below the gap by 3% on average."}, "notes": ["In a magnet one shift for all transitions is crude, and those within an ion's own shell, which colour many such crystals, are missing.", "The onsets share the error of HSE06's gap. We have no test on such salts of divalent manganese, and in our tests on ten ionic halides without moments, to which it gave 4 to 6 eV, HSE06 was 1.1 to 2.6 eV narrower than the measured band gap.", "The remaining notes are on the crystal's structure and ground state.", "In our tests on five chlorides and bromides, the gap in r²SCAN with a U was up to 1.5 eV too narrow.", "r²SCAN+U+rVV10 can choose the wrong magnetic order, or give one to a crystal that really has none."], "values": {"refractive_index_at_long_wavelengths": 1.73, "electronic_permittivity": 2.99, "refractive_index_at_589_nm": 1.76, "refractive_index_at_589_nm_by_polarisation": {"along b": 1.75, "along a": 1.76, "perpendicular to the ab plane": 1.78}, "birefringence_at_long_wavelengths": 0.024, "birefringence_at_589_nm": 0.025, "abbe_number": 32, "onset_of_direct_absorption_at_1_per_μm_eV": 4.93, "onset_above_band_gap_eV": 0.19, "onset_of_direct_absorption_at_10_per_μm_eV": 5.56, "direct_absorption_at_589_nm_per_μm": 0, "efficiency_of_an_ideal_solar_cell_0.5_μm_thick_by_direct_absorption_percent": 0.0}, "structure": {"cell": {"a": 6.883, "b": 7.466, "c": 9.676, "beta": 108.58}, "sites": [["Cs", "2e", 0.2391, 0.25, 0.0589], ["Na", "2e", 0.1961, 0.25, 0.5373], ["Mn", "2e", 0.7812, 0.25, 0.6748], ["Br", "2e", 0.5334, 0.25, 0.4254], ["Br", "2e", 0.6271, 0.25, 0.8757], ["Br", "4f", 0.0335, -0.0047, 0.7127]], "relaxed_in": "r²SCAN+U+rVV10 (U = 1.7 eV on Mn)", "starting_structure": "a calculated one from the Alexandria database"}, "ground_state": {"method": "r²SCAN+U+rVV10", "program": "dft", "energy_above_hull_meV_per_atom": 74, "magnetic_order": "antiferromagnetic"}, "notes_on_the_results": {"notes": ["Every transition is moved up by 0.62 eV, which makes the least direct gap 4.74 eV, as in HSE06. That is also its band gap.", "The transition across r²SCAN+U+rVV10's least direct gap, at Γ, is allowed: its Kane energy 2|p|²/m is 1.18 eV, as a mean over polarisations.", "Some polarisation reaches 1 per μm at 4.77 eV, and at 5.20 eV all of them do, a spread of 0.43 eV. The first polarisation lies along b and the last at 3° from c, 90° apart.", "Up to 12 eV, the mean ε₂, smoothed by 0.1 eV, has peaks of 2.5 at 6.2 eV, 4.4 at 8.2 eV and 3.9 at 9.3 eV."]}, "run_times": {"this_property": ["HSE06 single point with band energies (14 atoms, 12 k-points, bands at 6 k-points, spin-polarised): 49 s on 16 vCPUs (Intel Xeon).", "r²SCAN+U+rVV10 single point with independent-particle optics (14 atoms, 90 k-points, 45-point k-mesh for the optics, 152 bands, k·p interpolation between the k-points, spin-polarised): 1.9 min on 16 vCPUs (Intel Xeon).", "r²SCAN+U+rVV10 single point with independent-particle optics (14 atoms, 90 k-points, 1 k-point for the optics, 49 empty bands, spin-polarised): 3.2 min on 16 vCPUs (Intel Xeon).", "Together these used 95 vCPU-minutes."]}}